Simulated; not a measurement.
{"formula": "Sr2Ca6Ir", "space_group": "Fm-3m", "property": "phonon-limited electrical resistivity", "method": {"name": "Harmonic phonons and their coupling to the electrons by linear response in r²SCAN, without spin–orbit coupling, and then the Boltzmann equation, whose result our own script scales to the converged plasma energy", "program": "dft", "known_error": "In our tests it gave 0.35 to 1.6 times the measured resistivities of 37 compounds, and typically 0.85 times."}, "notes": ["The mesh of phonons stands for a supercell 16 Å wide. The electrons' smearing of 0.4 eV, with which the phonons were calculated, can hide a weak charge-density wave. For the sums over the Fermi surface, the phonons and their coupling were interpolated onto a much denser mesh.", "The wire is a square one along an edge of the cubic cell, whose walls scatter every electron diffusely. Wires in other directions may differ: in our two tests on cubic metals, they gave up to 7% more in NiAl, and about twice as much in ReO₃.", "Spin–orbit coupling is left out, which may matter with Ir.", "In our tests on 20 superconductors, λ in r²SCAN was typically 1.5 times the value inferred from experiment."], "caution": "The crystal's structure or ground state is in some doubt; see the notes after the results.", "values": {"resistivity_300K_microohm_cm": 26, "resistivity_rise_300K_percent_per_K": 0.35, "resistivity_77K_microohm_cm": 5.1, "resistivity_of_8nm_wire_along_best_of_three_axes_300K_microohm_cm": 61, "current_weighted_mean_free_path_300K_nm": 13, "drude_lifetime_300K_fs": 31, "electronic_thermal_conductivity_by_wiedemann_franz_300K_W_per_m_K": 29, "plasma_energy_eV": 2.5, "root_mean_square_fermi_speed_1e6_m_per_s": 0.34, "states_of_both_spins_at_fermi_level_per_eV_per_atom": 0.86, "electron_phonon_coupling_lambda": 0.15, "transport_electron_phonon_coupling": 0.14, "phonon_energy_below_which_half_of_the_transport_coupling_lies_meV": 8.6, "phonon_energy_below_which_half_of_the_resistivity_at_77K_lies_meV": 7.3}, "structure": {"cell": {"a": 11.437}, "sites": [["Sr", "8c", 0.25, 0.25, 0.25], ["Ca", "24e", 0.2421, 0, 0], ["Ir", "4a", 0, 0, 0]], "relaxed_in": "r²SCAN", "starting_structure": "a calculated one from the Alexandria database"}, "ground_state": {"method": "r²SCAN", "program": "dft", "energy_above_hull_meV_per_atom": 17, "magnetic_order": "none", "kind_of_order_is_decided_in_this_method": false}, "notes_on_the_results": {"notes": ["In μΩ cm, the resistivity is 1207 times the transport coupling, λ_tr, over the square of the plasma energy in eV, times 0.98 for how fully 300 K excites the phonons, and times 0.95 for the rest: the current favours the states that scatter least, and the bands change within kT of the Fermi level. The rise with temperature and the value at 77 K are by Ziman's formula, which at 77 K lay 10 to 80% above the full Boltzmann equation in our tests.", "The mean free path isn't scaled to the converged plasma energy, and its convergence with the mesh for the Fermi surface wasn't checked. With an eighth of the points on the mesh for the Fermi surface, the resistivity comes out within 1%, and the wire's differs by under 1%. The density of states on the mesh for the Fermi surface is 3% below the converged one, so λ is probably about as much too low. The figure that is given for the states at the Fermi level is the converged one, and not the mesh's. The phonons' own mesh wasn't refined.", "The remaining notes are on the crystal's structure and ground state.", "The magnetic order is undecided, since the runs disagree on how the lowest states rank."]}, "run_times": {"this_property": ["r²SCAN single point (9 atoms, 3×3×3 k-mesh): 7 s on 4 vCPUs (Intel Xeon).", "r²SCAN relaxation (9 atoms, 5×5×5 k-mesh, 3 steps): 16 s on 4 vCPUs (Intel Xeon).", "r²SCAN relaxation (9 atoms, 6×6×6 k-mesh, 3 steps): 6 s on 16 vCPUs (Intel Xeon).", "r²SCAN DFPT electron–phonon coupling with its ground state, Boltzmann resistivity and Eliashberg equations (9 atoms, 4×4×4 k-mesh, 2×2×2 q-mesh, 12×12×12 fine k- and q-mesh): 17 min on 16 vCPUs (Intel Xeon).", "Together these used 4.5 vCPU-hours."]}}